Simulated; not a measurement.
{"formula": "KNa4CuO2Se", "space_group": "P4/mmm", "property": "band gap", "method": {"name": "HSE06, without phonons or spin–orbit coupling, but for the values that name the coupling", "program": "dft", "known_error": "In our tests on 80 compounds of Cu or Ag, HSE06 missed the measured gap by 0.35 eV on average, and was usually too narrow."}, "notes": ["The remaining notes are on the crystal's structure and ground state.", "r²SCAN binds monovalent Cu in oxides too weakly against divalent Cu and the metal, by about 0.1 eV for each Cu atom in our test against measurement. So it makes Cu₂O unstable against CuO and Cu, though the real one is stable."], "values": {"band_gap_eV": 2.81, "gap_type": "indirect", "valence_top_at": "Z", "conduction_bottom_at": "Γ", "least_direct_gap_eV": 2.92, "least_direct_gap_at": "Γ", "band_gap_with_spin_orbit_eV": 2.76}, "structure": {"cell": {"a": 4.623, "c": 8.712}, "sites": [["K", "1a", 0, 0, 0], ["Na", "4i", 0, 0.5, 0.2541], ["Cu", "1b", 0, 0, 0.5], ["O", "2g", 0, 0, 0.2956], ["Se", "1c", 0.5, 0.5, 0]], "relaxed_in": "r²SCAN", "starting_structure": "a calculated one from the Open Quantum Materials Database"}, "ground_state": {"method": "r²SCAN", "program": "dft", "energy_above_hull_meV_per_atom": 20, "band_gap_eV": 1.9, "magnetic_order": "none"}, "notes_on_the_results": {"notes": ["The gap with spin–orbit coupling is HSE06's, less the 0.05 eV that the coupling takes from the gap in r²SCAN on this structure."]}, "run_times": {"this_property": ["HSE06 single point with band energies (9 atoms, 75 k-points, bands at 7 k-points): 20 s on 16 vCPUs (Intel Xeon).", "r²SCAN+SOC single point with band energies (9 atoms, 75 k-points, with a search for the band edges over many further k-points): 11 s on 16 vCPUs (Intel Xeon).", "Together these used 8.3 vCPU-minutes.", "Of these, the runs added for a study of the band edges with spin–orbit coupling (methods run: r²SCAN+SOC) used 2.9 vCPU-minutes.", "A calculation may also rest on runs that weren't added for it."]}}